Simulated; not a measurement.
{"formula": "FeNiCu2", "space_group": "R3m", "property": "Bader charges", "method": {"name": "r²SCAN, with Bader's analysis of the density", "program": "our DFT code", "known_error": "In our tests on over 100 crystals, our DFT code's and VASP's mean charges of an element differed by 0.01 e in the median, and by about 0.3 e at most, in perchlorates, where our DFT code's match a calculation with all the electrons."}, "notes": ["Sites are numbered by element in the order of the structure's list, and are given only where an element's atoms differ by 0.05 e or more.", "A Bader charge is not an oxidation state: in a salt it's usually smaller, and in an alloy it also counts how the atoms share the space.", "Our own script averages the atoms' charges, and gives any maximum of the density on a bond between two like atoms of a non-metal or metalloid to those atoms.", "Electrons between the atoms, as in an electride, count as an atom's unless the density has a maximum there.", "The remaining notes are on the crystal's structure and ground state.", "r²SCAN puts the magnetic metals Cr, Fe and Co too low in energy beside many of their compounds, so one that has been made can seem unstable, most of all where that element is among its competing phases.", "r²SCAN can give a metal moments that are too large, or that the real one lacks, and can choose the wrong order."], "caution": "The crystal's structure or ground state is in some doubt; see the notes after the results.", "values": {"mean_charges_e": {"Fe": 0.21, "Ni": -0.14, "Cu": -0.04}, "charges_of_unlike_sites_e": {"Cu1": 0.0, "Cu2": -0.07}, "mean_basin_volumes_Å3": {"Fe": 11.1, "Ni": 11.4, "Cu": 11.4}}, "structure": {"cell": {"a": 2.515, "c": 24.843}, "sites": [["Fe", "3a", 0, 0, 0], ["Ni", "3a", 0, 0, 0.2526], ["Cu", "3a", 0, 0, 0.5028], ["Cu", "3a", 0, 0, 0.7526]], "relaxed_in": "r²SCAN", "starting_structure": "a calculated one from the Alexandria database"}, "ground_state": {"method": "r²SCAN", "program": "our DFT code", "energy_above_hull_meV_per_atom": 94, "magnetic_order": "antiferromagnetic", "kind_of_order_is_decided_in_this_method": false}, "notes_on_the_results": {"notes": ["The remaining notes are on the crystal's structure and ground state.", "The magnetic order is undecided, since the lowest states are too close to rank with confidence."]}, "run_times": {"this_property": ["Our DFT code, r²SCAN single point with Bader charges (8 atoms, 2,700 k-points, spin-polarised): 3.2 min on 16 vCPUs (Intel Xeon)."]}}